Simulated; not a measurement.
{"formula": "MgO", "space_group": "P3m1", "property": "effective masses", "method": {"name": "r²SCAN without spin–orbit coupling or phonons, as the bare bands' conductivity masses, averaged over each edge's carriers at 300 K", "program": "The DFT code and BoltzTraP2 26.3.1", "known_error": "In our tests against HSE06 with spin–orbit coupling, r²SCAN's mean masses were 8% off for the electrons of 12 semiconductors and 13% off for the holes of nine, which were mostly too light."}, "notes": ["A carrier's mass is the harmonic mean over directions.", "The distance to the next band is the least at one k-point, among the states within 0.1 eV of the edge.", "The remaining notes are on the crystal's structure and ground state.", "The gap in r²SCAN is typically 20 to 30% too narrow, by our tests."], "values": {"electron_mass_mₑ": 0.37, "electron_density_of_states_mass_mₑ": 0.37, "effective_density_of_conduction_states_at_300_K_per_cm3": 5.6e+18, "conduction_bottom_at": "Γ", "distance_to_the_next_conduction_band_eV": 0.92, "hole_mass_mₑ": 2.9, "hole_masses_by_direction_mₑ": {"in the ab plane": 9.0, "along c": 1.2}, "hole_density_of_states_mass_mₑ": 4.5, "effective_density_of_valence_states_at_300_K_per_cm3": 2.4e+20, "valence_top_at": "Γ", "distance_to_the_next_valence_band_eV": 0.04}, "structure": {"cell": {"a": 3.256, "c": 15.486}, "sites": [["Mg", "1a", 0, 0, 0], ["Mg", "1a", 0, 0, 0.3318], ["Mg", "1a", 0, 0, 0.6656], ["Mg", "1b", "1/3", "2/3", 0.1662], ["Mg", "1b", "1/3", "2/3", 0.4974], ["Mg", "1c", "2/3", "1/3", 0.8318], ["O", "1a", 0, 0, 0.2043], ["O", "1a", 0, 0, 0.5368], ["O", "1a", 0, 0, 0.8712], ["O", "1b", "1/3", "2/3", 0.0387], ["O", "1b", "1/3", "2/3", 0.3699], ["O", "1c", "2/3", "1/3", 0.7043]], "relaxed_in": "r²SCAN", "starting_structure": "a calculated one from the Alexandria database"}, "ground_state": {"method": "r²SCAN", "program": "dft", "energy_above_hull_meV_per_atom": 129, "magnetic_order": "none"}, "notes_on_the_results": {"notes": ["The remaining notes are on the crystal's structure and ground state.", "The crystal lies 129 meV per atom above another structure of this formula, a measured one (COD 9006768) in space group Fm-3m."]}, "run_times": {"this_property": ["r²SCAN single point with band energies, 3 runs (12 atoms, 98 k-points): from 7 s (bands at 18 k-points) to 16 s (bands at 112 k-points) on 4 vCPUs (AMD EPYC), summing to 36 s.", "r²SCAN single point with band energies, 3 runs (12 atoms, 98 k-points): from 8 s (bands at 144 k-points) to 10 s (bands at 320 k-points) on 16 vCPUs (AMD EPYC), summing to 26 s.", "BoltzTraP2, band interpolation and Boltzmann transport (12 atoms, 16 bands, 294 irreducible k-points): 29 s on 4 vCPUs (Intel Xeon).", "Together these used 11 vCPU-minutes."]}}